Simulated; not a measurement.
{"formula": "Rb2MgSe2", "space_group": "Ibam", "property": "effective masses", "method": {"name": "r²SCAN+rVV10 without spin–orbit coupling or phonons, as the bare bands' conductivity masses, averaged over each edge's carriers at 300 K", "program": "The DFT code and BoltzTraP2 26.3.1", "known_error": "In our tests against HSE06 with spin–orbit coupling, r²SCAN's mean masses were 8% off for the electrons of 12 semiconductors and 13% off for the holes of nine, which were mostly too light."}, "notes": ["A carrier's mass is the harmonic mean over directions.", "The distance to the next band is the least at one k-point, among the states within 0.1 eV of the edge.", "Coordinates of k are in the reciprocal axes of the conventional cell.", "The remaining notes are on the crystal's structure and ground state.", "The gap in r²SCAN+rVV10 is typically 20 to 30% too narrow, by our tests."], "values": {"electron_mass_mₑ": 0.28, "electron_masses_by_direction_mₑ": {"along c": 0.27, "along a": 0.27, "along b": 0.3}, "electron_density_of_states_mass_mₑ": 0.27, "effective_density_of_conduction_states_at_300_K_per_cm3": 3.6e+18, "conduction_bottom_at": "Γ", "distance_to_the_next_conduction_band_eV": 1.58, "hole_mass_mₑ": 1.9, "hole_masses_by_direction_mₑ": {"along c": 1.2, "along b": 1.6, "along a": 7.3}, "hole_density_of_states_mass_mₑ": 2.1, "effective_density_of_valence_states_at_300_K_per_cm3": 7.6e+19, "valence_top_at": "zone-boundary point k = (0, 1, 0)", "distance_to_the_next_valence_band_eV": 0.22}, "structure": {"cell": {"a": 7.317, "b": 13.668, "c": 6.628}, "sites": [["Rb", "8j", 0.1586, 0.3523, 0], ["Mg", "4a", 0, 0, 0.25], ["Se", "8j", 0.1913, 0.1027, 0]], "relaxed_in": "r²SCAN+rVV10", "starting_structure": "a calculated one, made by putting other elements into a structure from the Materials Project or the Crystallography Open Database and relaxing it with the learned potential PET-OMat"}, "ground_state": {"method": "r²SCAN+rVV10", "program": "dft", "energy_above_hull_meV_per_atom": 0, "magnetic_order": "none"}, "run_times": {"this_property": ["r²SCAN+rVV10 single point with band energies (10 atoms, 32 k-points, bands at 32 k-points): 15 s on 4 vCPUs (Intel Xeon).", "r²SCAN+rVV10 single point with band energies, 5 runs (10 atoms, 32 k-points): from 6 s (bands at 68 k-points) to 18 s (bands at 320 k-points) on 16 vCPUs, summing to 59 s.", "BoltzTraP2, band interpolation and Boltzmann transport (10 atoms, 5 bands, 411 irreducible k-points): 17 s on 4 vCPUs (AMD EPYC).", "Together these used 18 vCPU-minutes."]}}